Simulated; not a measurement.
{"material": "amorphous Al₂Ti₂O₇ on 4H-SiC", "family": "amorphous insulators on GaN and silicon carbide", "design": {"channel": "4H-SiC", "host": "Ti", "guest": "Al", "share": 0.5, "nitrogen": 0}, "what": "band alignment of amorphous Al₂Ti₂O₇ on 4H-SiC(0001)", "method": "The line-up is the mean of 10 stacks in r²SCAN, and the insulator's edges are the median of 6 vibrating cells in dielectric-dependent PBE0. All were quenched with the learned potential PET-MAD. The channel's edges are HSE06's, with spin–orbit coupling. The code is our DFT code, but for the channel's lattice and spin–orbit shift and the permittivity, which are VASP's. The interfaces are abrupt, with no interlayer. A stack has a gap if r²SCAN gives it over 0.3 eV at its one k-point. The others are averaged in, and the barriers are unsound if they are the majority. The optical permittivity is from r²SCAN in VASP.", "check_against_measurements": {"summary": "Barriers for holes were compared with 18 photoemission values from three groups, mostly of simple oxides on GaN. A change of insulator within one group's values was 0.63 eV off, against 1.03 eV for predicting no change, but among the metal oxides alone it was hardly better than predicting no change. Barriers for electrons failed the same check (1.6 eV off, no better than no change), and oxynitrides, the interface's own dipole and the other properties are unchecked.", "properties": {"barrier for holes": {"bar": "missed, with an error in a change of 0.63 eV, where 0.5 was allowed and predicting no change gives 1.03", "least_change_taken_as_resolved": "0.65 eV"}}, "failed": {"barrier for electrons": "an error in a change of 1.63 eV, against a bar of 0.50 and 1.60 for predicting no change"}}, "known_limit": "Against 12 measured cases on GaN and SiC, ten of this method's conduction edges were within about 0.8 eV, as often high as low. MgO's was about 3 eV too low, and that of an oxide of Al and Ti 1.5 eV too high. So a change in the barrier for electrons between insulators was no better than predicting none.", "caveats": ["By our own rule, a cell is partly crystallised if its cations' strongest Bragg peak is over half a perfect crystal's. Glassy ones have 0.15 to 0.4 of it, and some lie between.", "The hybrid's gaps of these glasses can miss those of real films by about 2 eV either way. Silica's is 9.9 eV against a measured 8.9 (Afanas'ev and Stesmans, 2000), and MgO's barriers on GaN are 2.3 eV for holes and 0.1 for electrons, against a measured 1.2 and 2.8 (Supardan and colleagues, 2019)."], "why_null": "On GaN, this method put the conduction edge about 3 eV too low for MgO, and 1.5 eV too high for an oxide of Al and Ti, so it gives no barrier for electrons for insulators like those.", "against_photoemission": "This very pair wasn't compared. In the check's Al₂O₃ on 4H-SiC, the insulator's conduction edge over the channel's valence edge is 0.82 eV below one group's measured value, and the barrier for holes is 0.71 eV above one group's measured value. In the check's Al₂Hf₂O₇ on 4H-SiC, the insulator's conduction edge over the channel's valence edge is 0.24 eV below one group's measured value, and the barrier for holes is 1.01 eV above one group's measured value. This design may miss by another amount.", "percent_of_stacks_with_a_gap": 100.0, "channel_gap_ev": 3.137, "values": {"electron_barrier_ev": null, "hole_barrier_ev": 2.448, "insulator_gap_ev": 5.571, "density_g_cm3": 3.139, "optical_permittivity": 3.646}, "standard_errors_of_sampling": {"electron_barrier_ev": null, "hole_barrier_ev": 0.087, "insulator_gap_ev": 0.058, "density_g_cm3": 0.051, "optical_permittivity": 0.073}, "partly_crystallised_but_counted_with_the_rest": {"stacks": "0 of 10", "cells_of_the_glass": "0 of 6"}, "definitions": "The barrier for holes is the channel's valence edge less the insulator's, and that for electrons is the insulator's conduction edge less the channel's. By our own rule, the glass's valence edge passes over one filled level for every 20 anions, which in oxides usually puts it 0.2 to 0.7 eV under the highest, and with nitrogen can put it further. Its conduction edge passes over up to as many empty levels that are spread over fewer than ten atoms.", "run_times": ["r²SCAN and HSE06 on the channel's crystal in our DFT code (8 atoms): 8 s on 16 vCPUs (Intel Xeon).", "melt, quench and vibrations of the glass with PET-MAD, 6 runs (110 atoms): 818 to 1,363 s each on 4 vCPUs (Intel Xeon).", "r²SCAN relaxation of the glass in our DFT code, 6 runs (110 atoms): 114 to 442 s each on 16 vCPUs (AMD EPYC, Intel Xeon).", "levels of the glass in our DFT code, once with HSE06 and twice with dielectric-dependent PBE0, 6 runs (110 atoms): 258 to 387 s each on 16 vCPUs (AMD EPYC, Intel Xeon).", "melt and quench of the insulator on the channel with PET-MAD, 10 runs (290 atoms): 735 to 1,549 s each on 16 vCPUs (AMD EPYC, Intel Xeon).", "r²SCAN relaxation of the stack in our DFT code, 10 runs (386 atoms): 196 to 386 s each on 16 vCPUs (AMD EPYC)."]}